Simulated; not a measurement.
{"formula": "Ti4Co2Al5", "space_group": "P2/m", "property": "Bader charges", "method": {"name": "r²SCAN, with Bader's analysis of the density", "program": "our DFT code", "known_error": "In our tests on over 100 crystals, our DFT code's and VASP's mean charges of an element differed by 0.01 e in the median, and by about 0.3 e at most, in perchlorates, where our DFT code's match a calculation with all the electrons."}, "notes": ["Sites are numbered by element in the order of the structure's list, and are given only where an element's atoms differ by 0.05 e or more.", "A Bader charge is not an oxidation state: in a salt it's usually smaller, and in an alloy it also counts how the atoms share the space.", "Our own script averages the atoms' charges, and gives any maximum of the density on a bond between two like atoms of a non-metal or metalloid to those atoms.", "Electrons between the atoms, as in an electride, count as an atom's unless the density has a maximum there.", "The remaining notes are on the crystal's structure and ground state.", "r²SCAN puts the magnetic metals Cr, Fe and Co too low in energy beside many of their compounds, so one that has been made can seem unstable, most of all where that element is among its competing phases.", "r²SCAN can give a metal moments that are too large, or that the real one lacks, and can choose the wrong order."], "values": {"mean_charges_e": {"Ti": 1.18, "Co": -1.91, "Al": -0.18}, "charges_of_unlike_sites_e": {"Ti1": 1.23, "Ti2": 1.13, "Al1": -0.55, "Al2": -0.11, "Al3": -0.06}, "mean_basin_volumes_Å3": {"Ti": 11.0, "Co": 18.1, "Al": 17.6}}, "structure": {"cell": {"a": 6.807, "b": 2.952, "c": 8.4, "beta": 94.61}, "sites": [["Ti", "2m", 0.2851, 0, 0.562], ["Ti", "2m", 0.3175, 0, 0.1434], ["Co", "2n", 0.4221, 0.5, 0.3602], ["Al", "1b", 0, 0.5, 0], ["Al", "2n", 0.0425, 0.5, 0.3279], ["Al", "2n", 0.3364, 0.5, 0.8557]], "relaxed_in": "r²SCAN", "starting_structure": "a calculated one from the Open Quantum Materials Database"}, "ground_state": {"method": "r²SCAN", "program": "our DFT code", "energy_above_hull_meV_per_atom": 106, "magnetic_order": "antiferromagnetic"}, "run_times": {"this_property": ["Our DFT code, r²SCAN single point with Bader charges (22 atoms, 288 k-points, spin-polarised): 2.8 min on 16 vCPUs (Intel Xeon)."]}}